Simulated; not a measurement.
{"formula": "TlHIBr", "space_group": "R3m", "property": "band gap", "method": {"name": "HSE06, without phonons or spin–orbit coupling, but for the values that name the coupling", "program": "dft", "known_error": "In our tests on ten halides of Tl or Pb, HSE06 without spin–orbit coupling missed the measured gap by 0.3 eV on average, either way."}, "notes": ["HSE06's band edges were sought on its k-mesh, at points where the ground state's bands lie at or near their edges, and where its own levels pointed to a narrower gap. So a place that symmetry doesn't fix is usually taken from those bands, and is only rough.", "The change that spin–orbit coupling makes to the gap is from HSE06 made self-consistent with it.", "In our tests on five halides of Tl or Pb, HSE06's gap with the coupling was 0.4 to 1.0 eV narrower than the measured one.", "Coordinates of k are in the reciprocal axes of the conventional cell."], "values": {"band_gap_eV": 3.93, "gap_type": "indirect", "valence_top_at": "near k = (0.16, 0.17, 1.48)", "conduction_bottom_at": "zone-boundary point k = (0.5, 0, 0.5)", "least_direct_gap_eV": 4.13, "least_direct_gap_at": "zone-boundary point k = (0, 0, 1.5)", "band_gap_with_spin_orbit_eV": 3.49, "least_direct_gap_with_spin_orbit_eV": 3.73}, "structure": {"cell": {"a": 5.062, "c": 21.591}, "sites": [["Tl", "3a", 0, 0, 0], ["H", "3a", 0, 0, 0.4883], ["I", "3a", 0, 0, 0.5868], ["Br", "3a", 0, 0, 0.4168]], "relaxed_in": "r²SCAN+rVV10", "starting_structure": "a calculated one from the Alexandria database"}, "ground_state": {"method": "r²SCAN+rVV10", "program": "dft", "energy_above_hull_meV_per_atom": 96, "band_gap_eV": 3.45, "band_gap_with_spin_orbit_eV": 3.04, "magnetic_order": "none"}, "run_times": {"this_property": ["HSE06 single point with band energies, 2 runs (4 atoms): 10 s (25 k-points, bands at 5 k-points) and 17 s (32 k-points, bands at 3 k-points) on 16 vCPUs (Intel Xeon).", "HSE06+SOC single point with band energies (4 atoms, 25 k-points, bands at 5 k-points): 62 s on 16 vCPUs (Intel Xeon).", "Together these used 24 vCPU-minutes."]}}